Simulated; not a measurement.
{"formula": "Ce2Ni3Os", "space_group": "R-3m", "property": "Bader charges", "method": {"name": "r²SCAN, with Bader's analysis of the density", "program": "our DFT code", "known_error": "In our tests on over 100 crystals, our DFT code's and VASP's mean charges of an element differed by 0.01 e in the median, and by about 0.3 e at most, in perchlorates, where our DFT code's match a calculation with all the electrons."}, "notes": ["A Bader charge is not an oxidation state: in a salt it's usually smaller, and in an alloy it also counts how the atoms share the space.", "Our own script averages the atoms' charges, and gives any maximum of the density on a bond between two like atoms of a non-metal or metalloid to those atoms.", "Electrons between the atoms, as in an electride, count as an atom's unless the density has a maximum there.", "The values leave out spin–orbit coupling.", "The remaining notes are on the crystal's structure and ground state.", "r²SCAN leaves the 4f electron of trivalent Ce at the Fermi level, which can make an insulator a metal. A partly filled 4f shell has several states in r²SCAN, and a calculation can end in one that is up to 0.1 eV per atom above the lowest."], "values": {"mean_charges_e": {"Ce": 1.15, "Ni": -0.43, "Os": -1.03}, "mean_basin_volumes_Å3": {"Ce": 17.8, "Ni": 13.3, "Os": 19.0}}, "structure": {"cell": {"a": 5.014, "c": 13.025}, "sites": [["Ce", "6c", 0, 0, 0.3732], ["Ni", "9d", 0.5, 0, 0.5], ["Os", "3a", 0, 0, 0]], "relaxed_in": "r²SCAN", "starting_structure": "a calculated one from the Alexandria database"}, "ground_state": {"method": "r²SCAN", "program": "our DFT code", "energy_above_hull_meV_per_atom": 3, "magnetic_order": "none"}, "run_times": {"this_property": ["Our DFT code, r²SCAN single point with Bader charges (6 atoms, 1,024 k-points): 52 s on 4 vCPUs (Intel Xeon)."]}}